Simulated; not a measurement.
{"formula": "Ti3In", "space_group": "P6_3/mmc", "property": "optical response and colour of a metal", "method": {"name": "r²SCAN", "program": "dft", "known_error": "In our tests on 21 metals, its reflectance near 633 nm missed the measured one by 4 percentage points in the median, but by 19 to 28 in copper, TiN and AuAl₂, and in an earlier test by 38 in VN."}, "notes": ["The spectrum is that of independent particles, without local fields or spin–orbit coupling. The free electrons' damping isn't calculated, but taken as 0.1 eV. The transitions between bands are smeared by 0.1 eV, and their lifetimes, which would smooth peaks and dips, are left out.", "A reflectance is a flat surface's at normal incidence, and the colour is that of its mirror reflection in daylight. They and ε are means over polarisations. The film is free-standing and has that mean ε, and the sunlight is AM1.5G. The sphere is far smaller than the wavelength, and a value for a range is a mean over photon energy. The dip is the lowest clear local minimum from 390 to 750 nm, and its place is only rough.", "The lowest plasmon is taken as the first energy at which ε₁ rises through zero with an ε₂ under 2, or under 5 if that zero is sharp. The strongest peak of energy loss can lie far higher.", "The remaining notes are on the crystal's structure and ground state.", "A real form can lie above another if it is made at high pressure or temperature. DFT can also misrank two forms, as r²SCAN puts rutile above anatase, and hcp Co above bcc."], "caution": "The crystal's structure or ground state is in some doubt; see the notes after the results.", "structure": {"cell": {"a": 5.9, "c": 4.771}, "sites": [["Ti", "6h", 0.8345, 0.669, 0.25], ["In", "2c", "1/3", "2/3", 0.25]], "relaxed_in": "r²SCAN", "starting_structure": "a calculated one from the Materials Project"}, "values": {"unscreened_plasma_energy_of_free_electrons_eV": 2.21, "least_unscreened_plasma_energy_over_polarisations_eV": 1.87, "polarisation_of_plasmon_and_onset": "along c", "lowest_plasmon_eV": 5.6, "interband_onset_eV": null, "reflectance_percent": {"450 nm": 51, "550 nm": 49, "633 nm": 54, "650 nm": 54}, "permittivity_at_633_nm": {"ε1": -0.18, "ε2": 21}, "dip_in_reflectance": {"wavelength_nm": 550, "reflectance_percent": 49}, "interband_ε2": {"0.5 eV": 87, "0.75 eV": 63, "1 eV": 50, "1.25 eV": 29, "1.5 eV": 18, "2 eV": 20, "3 eV": 15, "5 eV": 7.0}, "plasmonic_quality_−ε1/ε2_at_633_nm": 0.01, "colour_CIELAB": {"L*": 77, "a*": 1, "b*": 0, "C*": 1}, "sunlight_absorbed_by_an_opaque_piece_percent": 42, "daylight_through_a_10_nm_film_percent": 24, "width_of_hyperbolic_range_eV": 0.0, "absorption_of_a_small_sphere_in_water_um2_per_um3": {"400 to 700 nm": 15, "700 to 1350 nm": 5.7}, "mean_interband_ε2_from_800_to_2500_nm": 47}, "ground_state": {"method": "r²SCAN", "program": "dft", "energy_above_hull_meV_per_atom": 20, "magnetic_order": "none"}, "notes_on_the_results": {"notes": ["The free electrons' plasma energy is 2.21 eV (1.9 across c and 2.8 along c). The plasmon is given for light polarised along c, where the crystal conducts best. That polarisation's ε₁ first rises through zero at 0.36 eV, but with an ε₂ of 106 that is too damped to count as a plasmon. The lowest zero that is sharp, or has little loss, is the plasmon at 5.60 eV. By axis, the lowest plasmons are: none under 8 eV (a zero at 0.12 eV is too damped) across c and 5.60 eV (a zero at 0.36 eV is too damped) along c.", "Up to 8 eV, the mean ε₂ of the transitions between bands has a local peak of 9.0 at 6.5 eV. For light polarised along c, the ε₂ of the transitions between bands is already over 1 at 0.3 eV, the lowest energy that is looked at, so no onset is given. A clear window, in which it stays under 1 just above the plasmon, is looked for only where the plasmon lies under 5 eV.", "At 633 nm, by axis, ε is −0.68 + 21i across c and 0.84 + 20i along c.", "The absorption of a small sphere of it in water has no strong, clear peak between 0.5 and 5 eV, but rises to 69 μm² per μm³ by 5 eV. The sphere's plasmon needs ε₁ near −3.5 and a small ε₂.", "From 0.43 eV to 0.79 eV, ε₁ is negative for one polarisation and positive for another, and that is the widest of several such stretches. But to count as hyperbolic it has to be larger in size than ε₂ in both, and no such range is 0.05 eV wide. Within that stretch it comes nearest at 0.56 eV, where ε is 15 + 85i across c and −3.0 + 74i along c.", "The remaining notes are on the crystal's structure and ground state.", "The crystal lies 20 meV per atom above another structure of this formula, one from the Materials Project in space group I4/mmm."]}, "run_times": {"this_property": ["r²SCAN single point with independent-particle optics (8 atoms, 576 k-points, 73 empty bands): 25 min on 4 vCPUs (AMD EPYC)."]}}